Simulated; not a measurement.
{"formula": "ErHP4O12", "space_group": "P2_1/c", "property": "elastic stiffness", "method": {"name": "r²SCAN, from the stresses under strains of about 1% with the atoms relaxed, at 0 K", "program": "our DFT code", "known_error": "In our tests of r²SCAN on semiconductors and insulators without moments, the bulk modulus was typically 6% from the measured one (167 crystals), and the shear modulus 4%, mostly too high (57)."}, "notes": ["The constants are the independent ones, in Voigt's notation, with x along a and y in the plane of a and b.", "The first three moduli are a polycrystal's, as Hill's means of Reuss's and Voigt's bounds, and they give the sound speeds and the Debye temperature. The hydrostatic bulk modulus is a single crystal's, in the limit of zero pressure. The minimum conductivity is Cahill's estimate of what vibrations alone would carry in the same solid fully disordered, at high temperature, and isn't the crystal's.", "An elastically stable crystal can still have unstable vibrations.", "With 4f held in the core, any softening from those electrons' order or their response to a strain is left out. In our tests on 19 such crystals of trivalent lanthanides, eight of them elements, the bulk modulus was typically 4% from the measured one.", "The remaining notes are on the crystal's structure and ground state.", "Er is calculated as trivalent, with its 4f electrons held in the core, so their moment and levels are left out. Its PAW file is pslibrary's, regenerated with an added f projector that was set by agreement with VASP.", "The gap in r²SCAN is usually too narrow, but the 4f levels that are left out, above all Pr's and Tb's, can really lie inside a wide gap, and make the real one narrower still."], "values": {"bulk_modulus_GPa": 39.3, "shear_modulus_GPa": 32.1, "young_modulus_GPa": 75.7, "poisson_ratio": 0.18, "elastically_stable": true, "elastic_constants_GPa": {"C11": 115, "C12": 12.3, "C13": 25.2, "C22": 78.8, "C23": 15.2, "C33": 71.1, "C44": 22.7, "C55": 32.5, "C66": 40.8, "C15": 13.4, "C25": 2.9, "C35": 9.3, "C46": -1.7}, "density_g_per_cm3": 3.54, "hydrostatic_bulk_modulus_GPa": 37.5, "bulk_modulus_bounds_GPa": [37.5, 41.1], "shear_modulus_bounds_GPa": [30.8, 33.3], "universal_anisotropy_index": 0.5, "bulk_over_shear_modulus": 1.23, "young_moduli_along_x_y_z_GPa": [102, 75.1, 62.3], "linear_compressibilities_along_x_y_z_per_TPa": [6.06, 9.93, 10.6], "longitudinal_sound_speed_km_per_s": 4.82, "transverse_sound_speed_km_per_s": 3.01, "mean_sound_speed_km_per_s": 3.32, "debye_temperature_K": 424, "minimum_lattice_thermal_conductivity_W_per_m_K": 1.1}, "structure": {"cell": {"a": 13.615, "b": 7.111, "c": 9.575, "beta": 101.13}, "sites": [["Er", "4e", 0.2304, 0.0558, 0.0603], ["H", "4e", 0.2896, 0.6375, 0.9432], ["P", "4e", 0.0954, 0.1052, 0.7133], ["P", "4e", 0.1127, 0.7146, 0.794], ["P", "4e", 0.3981, 0.1528, 0.8103], ["P", "4e", 0.4009, 0.6782, 0.1248], ["O", "4e", 0.0141, 0.6786, 0.856], ["O", "4e", 0.0829, 0.6166, 0.1855], ["O", "4e", 0.1163, 0.1405, 0.8696], ["O", "4e", 0.1357, 0.5505, 0.7093], ["O", "4e", 0.1648, 0.1753, 0.6237], ["O", "4e", 0.1914, 0.7254, 0.4183], ["O", "4e", 0.3336, 0.6838, 0.6729], ["O", "4e", 0.336, 0.0806, 0.9093], ["O", "4e", 0.3584, 0.208, 0.1992], ["O", "4e", 0.3545, 0.5745, 0.9863], ["O", "4e", 0.4433, 0.5245, 0.2381], ["O", "4e", 0.4998, 0.2305, 0.9066]], "relaxed_in": "r²SCAN", "starting_structure": "a calculated one from the Materials Project"}, "ground_state": {"method": "r²SCAN", "program": "our DFT code", "energy_above_hull_meV_per_atom": 0, "magnetic_order_without_4f_moments": "none"}, "run_times": {"this_property": ["Our DFT code, r²SCAN relaxation in a fixed cell for the elastic constants, 9 runs (72 atoms, 24 k-points): from 43 s (2 steps) to 3.3 min (9 steps) on 16 vCPUs, summing to 16 min."]}}